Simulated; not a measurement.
{"formula": "Cs2EuF5", "space_group": "C2/m", "property": "Mössbauer parameters", "of": {"nucleus": "151Eu"}, "method": {"name": "r²SCAN", "program": "dft", "known_error": "In our tests its isomer shifts missed 26 measured ones by 1.3 mm/s on average, of a range of 14."}, "notes": ["The parameters are for atoms at rest. Velocities are for the γ ray of 21.54 keV. The coupling is eQVzz, for the ground level's tabulated quadrupole moment Q of +903 mb (Stone, IAEA, INDC(NDS)-0833, 2021).", "The isomer shift is against EuF₃, from the density at the nucleus by a straight line that is fitted to the measured shifts of 26 sites. It spreads the shifts of Eu(II) about half as widely again as they are measured. For Eu(III) it has held only in oxides and a fluoride. Beside Cl and Br, r²SCAN left that ion partly divalent, and its shift 4 mm/s too low. We haven't compared this nucleus's calculated couplings with measured ones.", "Spin–orbit coupling is left out, which can move the gradients at and beside Eu. In our tests it moved some heavy elements' by next to nothing, and Bi's in Bi₂Se₃ by over half.", "The gradients are those of the magnetic state, whose order, uneven filling of the orbitals or slight distortion can give a site a gradient or an asymmetry that the structure's symmetry forbids.", "The remaining notes are on the crystal's structure and ground state.", "r²SCAN puts Eu's filled 4f levels too high, which narrows the gap of a compound of divalent Eu or closes it, and its volume can be 5% too small. It also binds trivalent Eu too weakly, by about 0.6 eV for each Eu atom beyond its usual error, in our test against measurement.", "Beside the open 4f shell of trivalent Ce, Eu or Yb, the gap in r²SCAN usually opens at the 4f levels, and was 4 to 8 times too narrow in our tests on five oxides.", "r²SCAN can choose the wrong magnetic order, or give one to a crystal that really has none."], "caution": "The crystal's structure or ground state is in some doubt; see the notes after the results.", "structure": {"cell": {"a": 14.891, "b": 6.584, "c": 8.275, "beta": 120.77}, "sites": [["Cs", "4i", 0.0216, 0, 0.7572], ["Cs", "4i", 0.3295, 0, 0.7237], ["Eu", "4i", 0.3199, 0, 0.2265], ["F", "4e", 0.25, 0.25, 0], ["F", "4i", 0.1644, 0, 0.203], ["F", "4i", 0.4448, 0, 0.1589], ["F", "8j", 0.13, 0.2531, 0.5684]], "relaxed_in": "r²SCAN", "starting_structure": "a guess, made by putting other elements into another crystal's structure, and relaxing or resizing it with learned potentials"}, "values": {"sites": {"Eu": {"isomer_shift_mm_per_s": 2.2, "quadrupole_coupling_mm_per_s": null}}}, "ground_state": {"method": "r²SCAN", "program": "dft", "energy_above_hull_meV_per_atom": 2, "magnetic_order": "ferromagnetic", "kind_of_order_is_decided_in_this_method": false}, "notes_on_the_results": {"notes": ["At Eu the calculation gives a quadrupole coupling eQVzz of +9.41 mm/s, from Vzz = +7.49 at 58° to its shortest bond (to F) and η = 0.43, with Vzz in 10²¹ V/m².", "No quadrupole coupling is given as a value, since the f shell isn't half full, and this calculation can't be relied on for which of its orbitals are filled.", "No hyperfine field is given, since in our tests at Eu and Gd its contact part was 3 to 8 times the whole measured field.", "The remaining notes are on the crystal's structure and ground state.", "Its Eu has a moment of about 6 μB, which marks it as trivalent, or nearly so. The real trivalent ion has no moment in its ground state, since its orbital moment, which is left out here, cancels its spin. r²SCAN also puts its one empty majority-spin 4f level at or just above the Fermi level, which closes any real gap or makes it far too narrow.", "The magnetic order is undecided, since the lowest states are too close to rank with confidence."]}, "run_times": {"this_property": ["r²SCAN single point with electric field gradients (16 atoms, 128 k-points, spin-polarised): 51 s on 16 vCPUs (Intel Xeon)."]}}